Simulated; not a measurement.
{"formula": "Y2CoGe2", "space_group": "C2/m", "property": "electric field gradients and quadrupole couplings", "method": {"name": "r²SCAN", "program": "dft", "known_error": "In our tests on 74 crystals, none a known magnet or with a U, 83 quadrupole couplings lay typically 10% from the measured ones, but small ones can be far off, and in four salts with nearly degenerate d orbitals Fe's Mössbauer splittings were mostly 1.6 to 3 times too large."}, "notes": ["The gradients are for atoms at rest. Vzz is the tensor's principal value of largest size. A coupling is the size of eQVzz/h, for the isotope's tabulated quadrupole moment Q (Stone, IAEA, INDC(NDS)-0833, 2021). A site's number counts its element's sites in the structure's order.", "The gradients are those of the magnetic state, whose order, uneven filling of the orbitals or slight distortion can give a site a gradient or an asymmetry that the structure's symmetry forbids. Where it makes a site's atoms differ, the largest is given. An NQR line leaves out the hyperfine field of that order, which would split it.", "The remaining notes are on the crystal's structure and ground state.", "r²SCAN puts the magnetic metals Cr, Fe and Co too low in energy beside many of their compounds, so one that has been made can seem unstable, most of all where that element is among its competing phases.", "r²SCAN can give a metal moments that are too large, or that the real one lacks, and can choose the wrong order."], "caution": "Some of these results are doubtful; see the notes after them.", "values": {"sites": {"Y1": {"Vzz_1e21_V_per_m2": -0.58, "asymmetry": 0.7}, "Y2": {"Vzz_1e21_V_per_m2": -3.28, "asymmetry": 0.65}, "Co": {"Vzz_1e21_V_per_m2": 4.68, "asymmetry": 0.99, "isotope": "59Co", "quadrupole_coupling_size_MHz": 47.5, "highest_NQR_line_MHz": 9.12}, "Ge1": {"Vzz_1e21_V_per_m2": 9.85, "asymmetry": 0.55, "isotope": "73Ge", "quadrupole_coupling_size_MHz": 46.7, "highest_NQR_line_MHz": 7.59}, "Ge2": {"Vzz_1e21_V_per_m2": 10.5, "asymmetry": 0.36, "isotope": "73Ge", "quadrupole_coupling_size_MHz": 49.6, "highest_NQR_line_MHz": 8.17}}}, "structure": {"cell": {"a": 10.502, "b": 4.217, "c": 10.232, "beta": 118.97}, "sites": [["Y", "4i", 0.0044, 0, 0.3311], ["Y", "4i", 0.1856, 0, 0.1035], ["Co", "4i", 0.2738, 0, 0.6287], ["Ge", "4i", 0.3468, 0, 0.431], ["Ge", "4i", 0.4908, 0, 0.1277]], "relaxed_in": "r²SCAN", "starting_structure": "a calculated one, made by putting other elements into a structure from the Materials Project or the Crystallography Open Database and relaxing it with the learned potential PET-OMat"}, "ground_state": {"method": "r²SCAN", "program": "dft", "energy_above_hull_meV_per_atom": 16, "magnetic_order": "ferromagnetic"}, "notes_on_the_results": {"notes": ["By Löwdin's projections, Co's d orbitals hold 7.88 electrons, and dxy + dx²−y² − (dxz + dyz)/2 − dz² is +0.11, with z along the axis of Vzz. These counts move charge from anions to cations, so they compare only between sites with like neighbours, and to about 0.03 electron. A positive imbalance makes Vzz more positive, but uneven p orbitals, which aren't counted, often outweigh it.", "At Y1, Y2, Ge1 and Ge2, a coarser mesh of k-points may change the gradient by up to a quarter, or by 0.04 × 10²¹ V/m² where it is small.", "Where the asymmetry is near 1, Vzz's sign and axis say little."]}, "run_times": {"this_property": ["r²SCAN single point with electric field gradients, 2 runs (10 atoms, spin-polarised): 98 s (960 k-points) and 4.2 min (2,304 k-points) on 16 vCPUs (AMD EPYC).", "r²SCAN single point (10 atoms, 800 k-points, spin-polarised): 1.8 min on 16 vCPUs (AMD EPYC).", "Together these used 2.0 vCPU-hours."]}}